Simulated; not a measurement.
{"fragment": "CH2NCH", "formula": "C2H3N", "face": "NiSi₂(111)", "about": "Part of a network of reactions for the thermal atomic layer deposition of NiSi2 on itself. The slab was cut from the crystal at rev-vdW-DF2's lattice (a = 5.437 Å), and is 10.9 Å thick, with its lowest 50% of atoms held and Si outermost. In rev-vdW-DF2 it had the lowest surface energy of 18 endings of 9 low-index faces that aren't polar, each in its smallest cell, at chemical potentials midway between those of the film's equilibria with its two neighbouring solids. In rev-vdW-DF2's tests of this slab with Cl, CO and an adatom, a finer k-mesh than the energies' moved an energy of adsorption by up to 0.02 eV (2.5%), a wider cell (where the site was the same) by 0.009 eV (1.1%), and more held layers by 0.01 eV (1.2%), where the percentages are of those energies' mean size.", "method": "Plane-wave PAW DFT. rev-vdW-DF2 made the structures and vibrations, from starts that learned potentials proposed, and r²SCAN+rVV10, optB88-vdW and RPBE are single points on those structures. optB88-vdW is close kin to rev-vdW-DF2, so their agreement shows little, and RPBE has no dispersion, so it binds large fragments too weakly. A star marks what is adsorbed. Each fragment is alone in its cell on a clean face, where a film that grows is crowded and rough. Energies are electronic, with no zero-point energy unless they say so. The slab is Ni36Si72, with its lowest 54 atoms held, in a cell of 1.15 nm² by 27.5 Å, with a dipole correction. Its k-mesh is 2×2 shifted for structures and 3×3 shifted for energies, which are extrapolated from a Gaussian smearing of 0.2 eV. Each energy had a search for lower electronic states. rev-vdW-DF2's also tested for a magnet, and the other methods have spin only where it found one. Free molecules and solids were relaxed in rev-vdW-DF2 too, in cells and meshes of their own, and each method has one cutoff for them and the slab. Atoms count as bonded within 1.22 times the sum of their covalent radii plus 0.1 Å, and hollows of different stacking aren't told apart. Wavenumbers are with the slab held still, so by the reduced mass the stretch of a bond to one of its atoms is too low, by up to about half where that atom is much the lighter.", "search": "The learned potential PET-MAD relaxed 112 starts, which were made by docking it at random sites. It then tried 64 changes to the lowest. Another learned potential relaxed 144 more starts. DFT relaxed 4 of the proposed structures.", "known_errors": ["Against 9 binding energies of H, O and small molecules on Ru, Rh and Ir, derived from measurements, the mean absolute error was 0.33 eV (29% of the mean size) in rev-vdW-DF2, 0.49 (43%) in r²SCAN+rVV10, 0.33 (29%) in optB88-vdW and 0.29 (25%) in RPBE. In rev-vdW-DF2, all of them were too strong. RPBE's error is mostly that of NH₃ and two alkanes, which it binds too weakly or not at all. In rev-vdW-DF2, 7 differences between them of over 0.2 eV (0.61 on average) were 25% off, and 100% had the right sign. So rev-vdW-DF2 missed our pass mark (0.2 eV and 25%, with differences under 50% off and 85% right in sign). Trends between faces are barely tested. No measured case had a halogen, a precursor or a large ligand, or was on Mo or a compound.", "A random 75 early fragments were searched again, about three times as hard and from another seed. In rev-vdW-DF2 that found a state over 0.1 eV lower (3% of a mean formation energy) in 6 of them, by at most 0.8 eV. The larger ones among them had had about 50 to 65 starts on PET-MAD, where later ones have 112."], "first_starts_that_became_something_else_on_PET-MAD": {"cyclo[CH2CHN]*": 2}, "formation_energy_eV": {"reaction": "2 CH4(g) + NH3(g) → CH2NCH* + 4 H2(g)", "rev-vdW-DF2": 2.95, "r²SCAN+rVV10": 3.34, "optB88-vdW": 2.84, "RPBE": 3.99, "range": "1.15 eV, 35% of their mean size (0.50 eV without RPBE)", "signs": "agree"}, "in_rev-vdW-DF2": {"bonded": "C to 1 Si (×2); N to 1 Si", "bonds_to_the_slab_Å": {"C1–Si(s)": [1.85], "N3–Si(s)": [1.91], "C4–Si(s)": [1.98]}, "own_bonds_Å": {"C1–H2": 1.1, "C1–N3": 1.35, "N3–C4": 1.45, "C4–H5": 1.1, "C4–H6": 1.1}, "bader_charge_e": -1.71, "bader_charges_e": {"C1": -0.26, "H2": 0.05, "N3": -1.35, "C4": -0.22, "H5": 0.03, "H6": 0.04}, "work_function_eV": {"clean": 4.74, "with_it": 4.43}, "largest_move_of_a_slab_atom_Å": 0.95, "poses_and_their_eV_above_it_on_the_structures_mesh": [["C to 1 Si (×2); N to 1 Si", 0.0], ["C to 1 Si (×2)", 0.08], ["C to 1 Ni and 1 Si; N to 1 Si; C to 1 Si", 0.31], ["C to 1 Si (×2); N to 1 Ni", 0.34]], "structure_Å": "C1 0.00 0.00 1.48; H2 0.80 -0.36 2.14; N3 -0.39 1.29 1.61; C4 0.70 2.22 1.88; H5 1.45 1.79 2.56; H6 0.34 3.19 2.26; Si(s) -0.60 -0.94 0.00; Si(s) -1.81 1.99 0.56; Si(s) 1.39 2.41 0.04"}, "notes_on_the_results": {"doubts": ["It moves an atom of the slab by 0.95 Å, so it doesn't simply lie on the face as that was cut."]}, "run_times": ["a search for a fragment's poses with the learned potential PET-MAD (114 atoms): 604 s on 16 vCPUs (AMD EPYC).", "relaxations with a learned potential, and not DFT (114 atoms): 22 s on one shared H100.", "rev-vdW-DF2 relaxation of a slab, 5 runs (108 to 114 atoms): 33 to 175 s each on 16 vCPUs (AMD EPYC, Intel Xeon).", "rev-vdW-DF2 single point on a slab, with a search for lower electronic states, 4 runs (108 to 114 atoms): 26 to 305 s each on 16 vCPUs (AMD EPYC).", "r²SCAN+rVV10 single point on a slab, with a search for lower electronic states, 2 runs (108 to 114 atoms): 128 to 155 s each on 16 vCPUs (AMD EPYC).", "optB88-vdW single point on a slab, with a search for lower electronic states, 2 runs (108 to 114 atoms): 47 to 75 s each on 16 vCPUs (AMD EPYC, Intel Xeon).", "RPBE single point on a slab, with a search for lower electronic states, 2 runs (108 to 114 atoms): 35 to 45 s each on 16 vCPUs (AMD EPYC).", "rev-vdW-DF2 force constants of an adsorbate by finite differences in the DFT code (114 atoms): 614 s on 16 vCPUs (Intel Xeon)."]}